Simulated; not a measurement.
{"formula": "Eu3As2S8", "space_group": "R-3c", "property": "surface energy and band edges", "of": {"face": "(0 0 0 1)", "terminations": ["3 S, with As at 0.71 Å and S at 2.67 Å beneath it as cut", "3 S, with As at 0.71 Å and S at 2.67 Å beneath it as cut"]}, "method": {"name": "r²SCAN+rVV10 on a slab", "program": "dft"}, "notes": ["The cut isn't flat, but goes round some atoms.", "The cut breaks 16.8 Eu–S (2.90 to 3.37 Å) bonds per nm², for the two new faces together.", "The slab's two sides end in the same planes, but their atoms may lie differently, so its energy and stress are their means, and any pair of numbers has one for each.", "The slab is bare and stoichiometric. A learned potential (PET-OMat) chose its cut and starting positions, from which r²SCAN+rVV10 relaxed it.", "The remaining notes are on the crystal's structure and ground state.", "r²SCAN can make the volume of a compound of divalent Eu 5% too small.", "r²SCAN puts europium's filled 4f states too high, so the real gap may be much wider than r²SCAN's.", "r²SCAN+rVV10 can choose the wrong magnetic order, or give one to a crystal that really has none."], "caution": "Some of these results are doubtful; see the notes after them.", "structure": {"cell": {"a": 9.078, "c": 27.301}, "sites": [["Eu", "18e", 0.3216, 0, 0.25], ["As", "12c", 0, 0, 0.1599], ["S", "12c", 0, 0, 0.0788], ["S", "36f", 0.0369, 0.2435, 0.6858]], "relaxed_in": "r²SCAN+rVV10", "starting_structure": "a measured one from the Crystallography Open Database", "slab": {"atoms": 52, "thickness_A": 18.2, "surface_cell": {"a": 9.08, "b": 9.08, "gamma": 120.0}}}, "values": {"mean_surface_energy_J_per_m2": null, "ionisation_energy_eV": null, "electron_affinity_eV": null}, "ground_state": {"method": "r²SCAN+rVV10", "program": "dft", "energy_above_hull_meV_per_atom": 39, "magnetic_order": "antiferromagnetic", "kind_of_order_is_decided_in_this_method": false}, "notes_on_the_results": {"notes": ["More than 3.5 Å below the face, neighbouring atoms move 1.0 Å against each other as the slab relaxes, so it may no longer be a piece of this crystal. So its figures are unreliable, and none is given as a value.", "The remaining notes are on the crystal's structure and ground state.", "Its volume ends 5% smaller than in the measured structure from which it began, which is beyond the usual error.", "The magnetic order is undecided, since the lowest states are too close to rank with confidence.", "The gap depends on the order: in r²SCAN+rVV10 and on the same k-points, another state, with a net moment of 7.0 μB per formula unit, has a gap that is 0.07 eV narrower."], "on_the_method": {"known_error": "None applies, since it gives no value."}}, "run_times": {"this_property": ["The learned potential PET-OMat, first guess at the structure, which DFT may not use (26 atoms): 9 s on 4 vCPUs (AMD EPYC).", "The learned potential PET-OMat, screening and relaxations of candidate slabs, 4 runs: from 52 s (at most 96 atoms, 1 face) to 4.2 min (at most 200 atoms, 4 faces) on 16 vCPUs, summing to 11 min.", "r²SCAN+rVV10 relaxation in a fixed cell, 13 runs (spin-polarised, cell with vacuum): from 1.9 min (52 atoms, 9 k-points, 7 steps) to 16 min (78 atoms, 16 k-points, 9 steps) on 16 vCPUs (AMD EPYC), summing to 69 min.", "r²SCAN+rVV10 single point, 16 runs (spin-polarised): from 35 s (52 atoms, 4 k-points, cell with vacuum) to 12 min (78 atoms, 36 k-points, cell with vacuum) on 16 vCPUs, summing to 59 min.", "r²SCAN+rVV10 single point, 2 runs (78 atoms, 36 k-points, spin-polarised, cell with vacuum): 6.5 to 12 min each on 32 vCPUs.", "r²SCAN+rVV10 single point with band energies, 3 runs (spin-polarised): from 14 s (26 atoms, 16 k-points, bands at 1 k-point) to 3.2 min (78 atoms, 12 k-points, bands at 12 k-points, cell with vacuum) on 16 vCPUs (AMD EPYC), summing to 3.7 min.", "HSE06 single point with band energies (26 atoms, 16 k-points, bands at 1 k-point, spin-polarised): 49 s on 32 vCPUs (AMD EPYC).", "HSE06 single point, 2 runs (52 atoms, spin-polarised, cell with vacuum): 4.1 min (4 k-points) and 11 min (9 k-points) on 16 vCPUs (AMD EPYC).", "HSE06 single point (52 atoms, 6 k-points, spin-polarised, cell with vacuum): 9.6 min on 32 vCPUs (Intel Xeon).", "Together these used 57 vCPU-hours.", "These runs were for 5 cuts of its faces together."]}}